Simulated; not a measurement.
{"material": "amorphous GeTe₆", "nominal_atomic_percent": {"Ge": 14.29, "Te": 85.71}, "how_its_cells_were_made": "A learned potential (a NEP) cooled 6 melts of about 98 atoms (starting temperature 1200 K) at 0.7 K/ps, under 0.3 GPa, and another, PET-MAD, annealed them. VASP, in r²SCAN+rVV10 without spin, then relaxed each glass's atoms and volume at 0 K. The melts were cooled under a load, which was chosen to bring six trial glasses near their measured densities. So fast a quench leaves more disorder than a real glass has, and the composition may really crystallise or unmix.", "cells": 6, "density": {"method": "The volume that VASP's r²SCAN+rVV10 gave after the learned potential's quench.", "known_error": "It was about 4% under the measured density in 32 chalcogenide glasses and films.", "g_per_cm3": 5.54}, "thermal_conductivity": {"method": "Calculated by the harmonic theory of Allen and Feldman, in r²SCAN+rVV10 without spin, by our plane-wave PAW DFT code. That relaxed each cell's atoms again at its volume, to 0.003 eV/Å, and found its force constants by perturbation theory, at 300 eV and Γ. They were interpolated to 4×4×4 wavevectors, with the long-ranged forces of the Born charges. Those forces are left out in cells 1, 2, 4 and 6, and the levels there are smeared by 0.05 eV. A mode's diffusivity sums its couplings to the others by the heat flux, and we gave that sum's delta function a Gaussian's standard deviation of 0.26 to 0.27 meV, which is four spacings of the lower half of the modes. The modes have Bose–Einstein statistics, and the structure is frozen at every temperature. Anharmonicity, the long free paths of sound waves, any electrons' heat and a film's interfaces are left out.", "known_error": "It usually reads low, and it failed its check on changes. For about 35 chalcogenide glasses and films at room temperature, it gave a median of about 0.75 of the measured value, and 0.6 to 1.15 for eight in ten. Most bulk selenides read about 0.7, as did Ge₂Sb₂Te₅, the best-measured film, while one laboratory's films and two Te-rich glasses mostly read high. It followed the changes among bulk Ge–Ga–Se glasses, but among like tellurides it did worse than assuming none. Other temperatures are unchecked, and many such glasses soften or crystallise below 600 K.", "numerical_tests": "In tests on about ten chalcogenide cells, another k-point moved the value at 300 K by up to 4%, and the recommended 500 eV by about 1% at most. Leaving out the Born charges' forces lowered it by 2 to 6%. VASP's force constants, with our own sum, gave 7% more in one cell. Twice the atoms moved GeSe₂'s by −1 ± 3%.", "cautions": ["Some of these results are doubtful; see the notes after them."], "at_300_k_w_per_m_k": 0.131, "its_standard_error_over_the_cells": 0.004, "by_cell_at_300_k_w_per_m_k": {"1": 0.119, "2": 0.128, "3": 0.133, "4": 0.135, "5": 0.121, "6": 0.148}, "thermal_diffusivity_at_300_k_mm2_per_s": 0.116, "by_temperature_w_per_m_k": {"100 K": 0.125, "150 K": 0.128, "200 K": 0.13, "250 K": 0.13, "300 K": 0.131, "400 K": 0.131, "500 K": 0.131, "600 K": 0.132}, "notes_on_the_results": {"cautions": ["In cells 1, 2 and 6, some interpolated modes away from Γ are imaginary, and are left out.", "Cell 6: Its response to a field was very uneven, or off by over 10% by the program's estimate, so it was run again without the field."]}}, "minimum_thermal_conductivity": {"method": "Cahill and Pohl's formula, for comparison, with the speeds of sound from Voigt's averages of VASP's r²SCAN+rVV10 elastic constants. For those a learned potential proposed how the ions follow a strain.", "known_error": "It reads high. For about 35 chalcogenides, the value at 300 K was a median 1.3 times the measured one, and 1.1 to 2.1 for eight in ten. Such cells' Young's moduli average about 14% under the measured ones, so the speeds are probably a little low.", "longitudinal_and_transverse_speeds_km_per_s": [2.1, 1.13], "at_300_k_w_per_m_k": 0.22, "at_high_temperature_w_per_m_k": 0.22}, "thermodynamics": {"method": "Our harmonic sums over the same r²SCAN+rVV10 modes of our DFT code, at constant volume.", "known_error": "They weren't checked against measurements. They leave out anharmonicity, expansion, the glass transition and the configurational entropy.", "heat_capacity_j_per_g_k": {"100 K": 0.172, "150 K": 0.19, "200 K": 0.197, "250 K": 0.201, "300 K": 0.203, "400 K": 0.205, "500 K": 0.206, "600 K": 0.207}, "vibrational_entropy_at_300_k_j_per_k_and_mole_of_atoms": 50.0, "zero_point_energy_mev_per_atom": 18.0}, "vibrations": {"method": "Our sums over the same harmonic r²SCAN+rVV10 modes and Allen–Feldman diffusivities of our DFT code, with the cells pooled. A participation ratio is 1 where all atoms share a mode's energy equally.", "known_error": "They weren't checked against measurements. In four cells of various glasses, VASP's wavenumbers agreed within about 5 cm⁻¹ (root mean square). So small a cell describes the lowest band poorly, and overstates a localised mode's participation ratio.", "columns": ["per cent of the modes", "their mean diffusivity in mm²/s", "per cent of the conductivity at 300 K", "their mean participation ratio at Γ", "per cent of the infrared intensity at Γ, by the Born charges of cells 3 and 5"], "by_wavenumber_per_cm": {"0 to 20": [4.1, 0.438, 15.7, 0.44, 1.6], "20 to 40": [13.6, 0.248, 29.7, 0.49, 6.9], "40 to 60": [16.7, 0.174, 25.4, 0.47, 12.8], "60 to 80": [17.0, 0.118, 17.5, 0.44, 11.5], "80 to 100": [10.3, 0.065, 5.8, 0.29, 9.0], "100 to 120": [4.9, 0.028, 1.2, 0.12, 11.6], "120 to 140": [7.2, 0.028, 1.7, 0.16, 12.4], "140 to 160": [8.2, 0.024, 1.7, 0.14, 8.7], "160 to 180": [6.7, 0.015, 0.8, 0.1, 4.4], "180 to 200": [2.5, 0.002, 0.0, 0.03, 4.6], "200 to 220": [4.2, 0.005, 0.2, 0.05, 8.7], "220 to 240": [4.1, 0.004, 0.1, 0.04, 6.9], "240 to 260": [0.5, 0.001, 0.0, 0.04, 0.8]}}, "run_times": ["melt and quench on a learned NEP in LAMMPS, and an anneal on PET-MAD-S 1.6, 6 runs (98 to 99 atoms): 759 to 900 s each on 4 vCPUs (AMD EPYC, Intel Xeon).", "r²SCAN+rVV10 relaxation, perturbation theory and Allen–Feldman sums in our DFT code, 4 runs (98 to 99 atoms): 2,908 to 3,374 s each on 16 vCPUs (AMD EPYC).", "r²SCAN+rVV10 relaxation, perturbation theory with a field and Allen–Feldman sums in our DFT code, 3 runs (98 atoms): 3,238 to 3,601 s each on 16 vCPUs (AMD EPYC)."]}